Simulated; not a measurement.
{"formula": "Ca2FeCrO5", "space_group": "Pnma", "property": "altermagnetism and spin splitting", "method": {"name": "r²SCAN+U (U = 2.5 eV on Fe and 1 eV on Cr)", "program": "dft", "known_error": "Its classing of a given order agreed with a second analysis for all 137 antiferromagnets in our tests, and r²SCAN overstated the largest splitting by 40% in the one metal that we set against photoemission (Yang et al., arXiv:2405.12575)."}, "notes": ["In the calculated order, spins are opposed in all of the Fe–Fe pairs at 3.39 Å and in all of the Cr–Fe pairs at 3.66 Å. The real crystal's pattern can be another.", "The remaining notes are on the crystal's structure and ground state.", "In our tests on oxides, the gap in r²SCAN with a U missed measured ones by 0.5 eV on average, and was about as often too wide as too narrow.", "r²SCAN+U can choose the wrong magnetic order, or give one to a crystal that really has none."], "values": {"is_altermagnet": true, "largest_spin_moment_within_a_sphere_μB": 3.69, "wave_type": "d", "mean_splitting_in_the_top_1_eV_of_filled_states_eV": 0.005, "mean_splitting_in_the_bottom_1_eV_of_empty_states_eV": 0.003, "largest_splitting_in_those_filled_states_eV": 0.033, "is_clearly_below_other_sorts_of_order": true, "best_other_order_less_best_altermagnet_meV_per_magnetic_atom": 6.3}, "structure": {"cell": {"a": 5.4, "b": 14.52, "c": 5.593}, "sites": [["Ca", "8d", 0.02, 0.106, 0.4758], ["Fe", "4c", 0.0554, 0.25, 0.9329], ["Cr", "4a", 0, 0, 0], ["O", "4c", 0.4053, 0.25, 0.8761], ["O", "8d", 0.0237, 0.6377, 0.9283], ["O", "8d", 0.238, 0.517, 0.2618]], "relaxed_in": "r²SCAN+U (U = 2.5 eV on Fe and 1 eV on Cr)", "starting_structure": "a calculated one from the Materials Project"}, "ground_state": {"method": "r²SCAN+U", "program": "dft", "energy_above_hull_meV_per_atom": 10, "magnetic_order": "antiferromagnetic"}, "notes_on_the_results": {"notes": ["It is an altermagnet, of d-wave type. No translation or inversion takes one spin's atoms to the other's, but a twofold screw rotation does. So the two spins' bands are split, with a sign that changes across two surfaces through Γ. Of the orders that were searched, the best that isn't an altermagnet lies 23 meV per Fe or Cr atom higher. That compares the best order of each sort on the structure and k-points of the search's rougher runs, and so leaves out what each gains by relaxing. An order that alternates from cell to cell is no altermagnet. For each of the 7 distinct ways to double the cell, the one that is most like this order was also run, with no atom moved from this order's own relaxed structure. The lowest of those, which alternates across the (010) planes, lies 6.3 meV per Fe or Cr atom higher. The energy that is given for the best other order counts the lowest of the doubled cells too.", "The splittings leave out spin–orbit coupling, and are between each band and the same band of the other spin at its k-point. A mean splitting is over a mesh of 251 k-points that is skewed to keep off the planes where symmetry allows no splitting. The largest splitting found in the top 1 eV of the filled states is 0.033 eV, between −0.51 and −0.47 eV from the valence top, at a point near k = (0.2, 0.09, 0.22). Bands are paired in order of energy, which understates a splitting where they cross. Here k is in the reciprocal axes of the conventional cell."]}, "run_times": {"this_property": ["r²SCAN+U single point with band energies (36 atoms, 100 k-points, bands at 125 k-points, spin-polarised): 1.9 min on 16 vCPUs (AMD EPYC).", "r²SCAN+U single point, 8 runs (spin-polarised): from 34 s to 93 s (both of those: 72 atoms, 32 k-points) on 16 vCPUs (AMD EPYC), summing to 9.2 min.", "Together these used 2.9 vCPU-hours."]}}